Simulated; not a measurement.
{"formula": "PdVSe4", "space_group": "Cm", "property": "plasma frequency and Fermi velocity", "method": {"name": "r²SCAN+rVV10", "program": "The DFT code and BoltzTraP2 26.3.1", "known_error": "In our tests on 28 metals, its plasma frequencies missed the measured ones by 13% in the median and were mostly too high, most of all in the magnets Fe and FeSn, at 1.7 and 2.6 times the measured."}, "notes": ["BoltzTraP2 interpolated the bands from 1217 irreducible k-points. The sums over the Fermi surface are at 300 K, without spin–orbit coupling. The plasma frequency is Drude's, unscreened. All electrons are taken to have one mean free path λ, which isn't calculated. Correlations that make electrons heavier are left out.", "These are the figures of the magnetic order that is given, and can change much with that order.", "The remaining notes are on the crystal's structure and ground state.", "Without a U, r²SCAN+rVV10 can turn an insulating sulfide or selenide with moments into a metal, as r²SCAN did GaV₄S₈ in our tests, though most such metals had no gap in HSE06 either.", "r²SCAN+rVV10 can give a metal moments that are too large, or that the real one lacks, and can choose the wrong order."], "caution": "Some of these results are doubtful; see the notes after them.", "structure": {"cell": {"a": 12.286, "b": 3.566, "c": 5.946, "beta": 100.77}, "sites": [["Pd", "2a", 0, 0, 0], ["V", "2a", 0.496, 0, 0.5715], ["Se", "2a", 0.1058, 0, 0.4025], ["Se", "2a", 0.3923, 0, 0.152], ["Se", "2a", 0.6347, 0, 0.904], ["Se", "2a", 0.8618, 0, 0.62]], "relaxed_in": "r²SCAN+rVV10", "starting_structure": "a calculated one from the Alexandria database"}, "values": {"plasma_frequency_eV": 0.89, "rms_fermi_velocity_1e5_m_per_s": 2.14, "resistivity_times_mean_free_path_1e-16_ohm_m2": 145, "lowest_plasma_frequency_eV": 0.79, "highest_plasma_frequency_eV": 1.02, "resistivity_times_mean_free_path_along_best_axis_1e-16_ohm_m2": 114, "resistivity_times_mean_free_path_along_worst_axis_1e-16_ohm_m2": 186, "spin_polarisation_of_current_percent": 45}, "ground_state": {"method": "r²SCAN+rVV10", "program": "dft", "energy_above_hull_meV_per_atom": 51, "magnetic_order": "ferromagnetic"}, "notes_on_the_results": {"notes": ["The plasma frequency is 1.02 eV at 3° from the normal to the ab plane, 0.84 along b and 0.79 at 3° from a, with a root mean square of 0.89.", "The resistivity times λ is 114 × 10⁻¹⁶ Ω m² normal to the ab plane, 152 along b and 186 along a, with a harmonic mean of 145.", "The mean plasma frequency is 0.76 eV for the majority spin and 0.47 eV for the minority spin, which add in squares. In these sums the two spins have 0.08 and 0.06 states per eV and atom, with root-mean-square velocities of 2.37 and 1.75 × 10⁵ m/s. With one relaxation time, the current's spin polarisation is 45%, in favour of the majority spin.", "In this method it has few carriers, whose number rests on a slight overlap of the bands, so these figures are only rough."]}, "run_times": {"this_property": ["r²SCAN+rVV10 single point with band energies, 6 runs (6 atoms, 756 k-points, spin-polarised): from 22 s (bands at 165 k-points) to 52 s (bands at 608 k-points) on 16 vCPUs (AMD EPYC), summing to 3.8 min.", "BoltzTraP2, band interpolation and Boltzmann transport, 3 runs (6 atoms, 8 bands): from 4 s (165 irreducible k-points) to 11 s (1,217 irreducible k-points) on 4 vCPUs (AMD EPYC), summing to 21 s.", "Together these used 62 vCPU-minutes."]}}